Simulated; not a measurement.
{"formula": "YInBi2", "space_group": "P4/mmm", "property": "band gap", "method": {"name": "HSE06, without phonons or spin–orbit coupling, but for the values that name the coupling", "program": "dft", "known_error": "In our tests HSE06 closed several narrow gaps, of up to 0.3 eV, and an optical one of 0.75 eV. A zero can also be false where the real crystal has a lower symmetry."}, "values": {"band_gap_eV": 0.0, "band_gap_with_spin_orbit_eV": 0.0}, "structure": {"cell": {"a": 4.192, "c": 6.534}, "sites": [["Y", "1a", 0, 0, 0], ["In", "1b", 0, 0, 0.5], ["Bi", "2h", 0.5, 0.5, 0.2394]], "relaxed_in": "r²SCAN+rVV10", "starting_structure": "a calculated one from the Alexandria database"}, "ground_state": {"method": "r²SCAN+rVV10", "program": "dft", "energy_above_hull_meV_per_atom": 101, "band_gap_eV": 0.0, "band_gap_with_spin_orbit_eV": 0.0, "magnetic_order": "none"}, "notes_on_the_results": {"notes": ["When HSE06 is made self-consistent with spin–orbit coupling, there is still no gap."]}, "run_times": {"this_property": ["HSE06 single point with band energies (4 atoms, 128 k-points, bands at 4 k-points): 14 s on 16 vCPUs (AMD EPYC).", "r²SCAN+SOC single point with band energies (4 atoms, 256 k-points, with a search for the band edges over many further k-points): 8 s on 16 vCPUs (AMD EPYC).", "HSE06+SOC single point with band energies (4 atoms, 128 k-points, bands at 1 k-point): 47 s on 16 vCPUs (AMD EPYC).", "r²SCAN single point, 2 runs (4 atoms): 4 s (72 k-points) and 13 s (1,694 k-points) on 4 vCPUs (AMD EPYC).", "r²SCAN single point with band energies (4 atoms, 384 k-points, bands at 186 k-points): 10 s on 4 vCPUs (AMD EPYC).", "Together these used 20 vCPU-minutes."]}}